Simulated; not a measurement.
{"formula": "LiErW2O8", "space_group": "P2/c", "property": "effective masses", "method": {"name": "r²SCAN without spin–orbit coupling or phonons, as the bare bands' conductivity masses, averaged over each edge's carriers at 300 K", "program": "Our DFT code and BoltzTraP2 26.3.1"}, "notes": ["A carrier's mass is the harmonic mean over directions.", "The distance to the next band is the least at one k-point, among the states within 0.1 eV of the edge.", "Spin–orbit coupling on its heavy atoms can change the masses markedly.", "Real 4f levels, which are left out, can lie within the gap, and then take the place of a band edge.", "Coordinates of k are in the reciprocal axes of the conventional cell.", "The remaining notes are on the crystal's structure and ground state.", "Er is calculated as trivalent, with its 4f electrons held in the core, so their moment and levels are left out. Its PAW file is pslibrary's, regenerated with an added f projector that was set by agreement with VASP.", "The gap in r²SCAN is usually too narrow, but the 4f levels that are left out, above all Pr's and Tb's, can really lie inside a wide gap, and make the real one narrower still.", "The ground state's values with spin–orbit coupling are our DFT code's without it, plus the changes that VASP finds in r²SCAN, since our DFT code can't add it with our PAW files that hold 4f electrons in the core."], "caution": "Some of these results are doubtful; see the notes after them.", "structure": {"cell": {"a": 4.97, "b": 5.845, "c": 10.838, "beta": 114.23}, "sites": [["Li", "2e", 0, 0.2657, 0.25], ["Er", "2f", 0.5, 0.6892, 0.25], ["W", "4g", 0.2657, 0.181, 0.0169], ["O", "4g", 0.1513, 0.1079, 0.5964], ["O", "4g", 0.2275, 0.3739, 0.1354], ["O", "4g", 0.2848, 0.3675, 0.89], ["O", "4g", 0.35, 0.089, 0.3869]], "relaxed_in": "r²SCAN", "starting_structure": "a calculated one from the Materials Project"}, "values": {"electron_mass_mₑ": 5.1, "electron_masses_by_direction_mₑ": {"along b": 3.3, "at 10° from a": 4.9, "at 10° from the normal to the ab plane": 12}, "electron_density_of_states_mass_mₑ": 5.3, "effective_density_of_conduction_states_at_300_K_per_cm3": 3.1e+20, "conduction_bottom_at": "zone-boundary point k = (0, 0.5, 0)", "distance_to_the_next_conduction_band_eV": 0.0, "hole_mass_mₑ": 3.5, "hole_masses_by_direction_mₑ": {"along b": 2.5, "at 10° from [10−1]": 3.0, "at 29° from the normal to the bc plane": 8.8}, "hole_density_of_states_mass_mₑ": 4.2, "effective_density_of_valence_states_at_300_K_per_cm3": 2.2e+20, "valence_top_at": "zone-boundary point k = (0.5, 0, 0)", "distance_to_the_next_valence_band_eV": 0.0}, "ground_state": {"method": "r²SCAN", "program": "our DFT code", "energy_above_hull_meV_per_atom": 0, "magnetic_order_without_4f_moments": "none"}, "notes_on_the_results": {"on_the_method": {"known_error": "We have no test on bands as narrow as its electrons' and holes', whose masses depend strongly on the functional, and whose real carriers often hop as small polarons."}}, "run_times": {"this_property": ["Our DFT code, r²SCAN single point with band energies, 5 runs (24 atoms, 36 k-points): from 11 s (bands at 57 k-points) to 27 s (bands at 320 k-points) on 16 vCPUs (AMD EPYC), summing to 97 s.", "Our DFT code, r²SCAN single point with band energies (24 atoms, 36 k-points, bands at 12 k-points): 16 s on 4 vCPUs (AMD EPYC).", "BoltzTraP2, band interpolation and Boltzmann transport (24 atoms, 12 bands, 479 irreducible k-points): 29 s on 4 vCPUs (AMD EPYC).", "Together these used 29 vCPU-minutes."]}}